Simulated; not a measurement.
{"material": "amorphous Zr₅₀Ta₂₈Nb₂₂ oxide", "nominal_atomic_percent": {"Nb": 6.77, "O": 69.23, "Ta": 8.62, "Zr": 15.38}, "how_its_cells_were_made": "The learned potential PET-MAD-S 1.6 cooled 6 melts of about 104 atoms (starting temperature 3700 to 4500 K) at 82 to 99 K/ps, with its pressure corrected to DFT's, to 45% of their starting temperature, and then to 300 K in a few ps. VASP, in r²SCAN+rVV10 without spin, then relaxed each glass's atoms and volume at 0 K. Springs kept the hot anions from pairing. So fast a quench leaves more disorder than a real glass has, and the composition may really crystallise or unmix.", "cell": "Number 5 of 6. One cell's values scatter about the glass's.", "atoms_in_the_cell": {"Nb": 7, "O": 72, "Ta": 9, "Zr": 16}, "structure": {"method": "A learned potential's quench, last relaxed in r²SCAN+rVV10 by our DFT code.", "cubic_cell_side_angstrom": 11.082, "positions_angstrom": {"Nb": [[4.61, 3.43, 9.04], [10.57, 6.15, 6.38], [7.24, 1.54, 8.4], [2.69, 1.28, 4.66], [5.58, 5.91, 4.27], [3.98, 5.65, 1.08], [0.96, 9.3, 7.45]], "O": [[10.52, 2.04, 10.13], [0.62, 3.92, 2.89], [8.61, 0.31, 9.53], [2.14, 7.89, 3.51], [9.99, 4.8, 9.5], [7.78, 5.04, 10.91], [7.1, 5.84, 3.13], [2.19, 10.54, 4.66], [6.76, 6.83, 5.56], [0.77, 1.64, 5.01], [9.54, 8.49, 3.75], [5.48, 7.7, 8.04], [2.97, 4.11, 1.7], [2.1, 1.9, 0.05], [7.08, 0.31, 2.85], [4.62, 1.73, 4.07], [6.42, 10.85, 8.39], [10.53, 3.46, 6.63], [3.7, 3.74, 7.5], [4.46, 5.27, 5.83], [4.05, 9.75, 9.32], [9.48, 10.69, 1.85], [0.78, 5.99, 7.82], [4.75, 9.78, 6.28], [0.19, 6.68, 10.57], [2.26, 8.27, 6.34], [10.49, 9.06, 8.57], [6.6, 8.98, 10.48], [1.33, 5.57, 5.48], [5.82, 2.15, 7.33], [9.09, 4.14, 1.87], [0.29, 8.68, 1.42], [10.8, 1.63, 1.63], [10.75, 10.49, 6.34], [5.42, 1.88, 1.25], [9.12, 7.01, 1.19], [8.46, 1.22, 6.88], [10.0, 5.3, 4.74], [4.81, 4.17, 3.7], [3.66, 1.57, 9.04], [2.78, 6.72, 0.01], [8.42, 3.19, 8.51], [9.28, 0.16, 4.56], [8.95, 5.87, 7.2], [1.25, 3.46, 8.9], [5.27, 6.7, 10.96], [8.41, 1.63, 0.73], [0.7, 4.31, 0.31], [9.57, 2.63, 4.43], [2.02, 10.8, 7.86], [7.06, 9.38, 4.77], [1.81, 8.48, 9.06], [2.59, 1.83, 2.65], [4.53, 6.55, 2.63], [3.19, 6.34, 8.51], [7.86, 8.95, 7.1], [7.33, 8.66, 1.93], [2.65, 3.27, 5.02], [5.98, 4.74, 8.63], [9.39, 9.4, 10.89], [11.04, 1.38, 7.81], [3.63, 1.24, 6.27], [4.48, 7.54, 5.16], [10.62, 7.99, 6.15], [3.55, 4.39, 10.23], [6.72, 4.18, 5.23], [4.51, 9.64, 3.21], [7.33, 2.81, 2.89], [6.35, 2.44, 9.91], [0.51, 10.85, 10.48], [5.44, 4.36, 1.2], [8.11, 7.22, 9.54]], "Ta": [[4.37, 2.8, 2.41], [6.06, 8.36, 6.42], [6.37, 9.79, 3.09], [10.43, 3.17, 8.54], [9.82, 0.44, 11.08], [1.21, 2.8, 1.44], [10.15, 1.31, 5.99], [3.16, 8.9, 4.47], [9.62, 8.76, 1.92]], "Zr": [[4.77, 3.22, 5.71], [4.37, 11.07, 7.89], [7.12, 3.2, 0.83], [7.98, 9.38, 9.17], [8.27, 4.37, 3.93], [2.87, 6.25, 6.55], [8.89, 1.41, 2.85], [7.87, 5.26, 8.8], [4.06, 7.83, 9.6], [1.57, 1.29, 9.34], [9.91, 5.26, 0.45], [7.17, 7.27, 0.28], [9.18, 9.4, 5.48], [1.58, 5.42, 9.69], [0.63, 3.78, 4.77], [0.32, 8.66, 10.41]]}}, "density": {"method": "The volume that VASP's r²SCAN+rVV10 gave after the learned potential's quench.", "known_error": "It was 4% from the measured density (root mean square) in 45 oxide glasses and dense films.", "g_per_cm3": 5.97}, "thermal_conductivity": {"method": "Calculated by the harmonic theory of Allen and Feldman, in r²SCAN+rVV10 without spin, by our plane-wave PAW DFT code. That relaxed the cell's atoms again at its volume, to 0.003 eV/Å, and found its force constants by perturbation theory, at 500 eV and Γ. They were interpolated to 4×4×4 wavevectors, with the long-ranged forces of the Born charges. A mode's diffusivity sums its couplings to the others by the heat flux, and we gave that sum's delta function a Gaussian's standard deviation of 1.1 meV, which is four spacings of the lower half of the modes. The modes have Bose–Einstein statistics, and the structure is frozen at every temperature. Anharmonicity, the long free paths of sound waves, any electrons' heat and a film's interfaces are left out.", "known_error": "It usually reads low, and it failed its check on films. For about 55 bulk oxide glasses at room temperature, it gave a median 0.8 of the measured value, and 0.65 to 1.1 for eight in ten. About a quarter of those were measured as diffusivities, which we multiplied by our own heat capacities. For 19 oxide and nitride films the median was 0.8 too, but that range was 0.5 to 1.6, and it predicted the changes between one laboratory's films no better than assuming none. In–Zn and In–Ga–Zn oxides read 0.45 to 0.75, and no oxide of Hf or Zr could be checked. Other temperatures are nearly unchecked, and the cold values can be much lower still, as Si₃N₄'s was at 100 K.", "at_300_k_w_per_m_k": 0.812, "along_x_y_and_z_at_300_k_w_per_m_k": [0.792, 0.832, 0.812], "by_temperature_w_per_m_k": {"100 K": 0.388, "150 K": 0.546, "200 K": 0.663, "250 K": 0.749, "300 K": 0.812, "400 K": 0.893, "500 K": 0.94, "600 K": 0.968}}, "dielectric_response": {"method": "Perturbation theory in r²SCAN+rVV10 by our DFT code, on a shifted 2×2×2 mesh, with the ions' part from the harmonic modes at Γ. One soft mode can dominate that part in a cell.", "known_error": "These weren't themselves checked against measurements. In 356 oxide cells both constants were a median 2% above those of a method in VASP, whose static constant erred by about 25% against measured oxides. That one was 1.6 to 1.8 times too high for five of nine films with much La or Zr, and only 0.4 to 0.6 of the four highest measured constants, those of Nb₂O₅, SrTa₂O₆, LaLuO₃ and a bismuth borate.", "electronic_dielectric_constant": 4.6, "static_dielectric_constant": 21.8, "mean_born_charges_e": {"Nb": 6.15, "O": -2.51, "Ta": 5.83, "Zr": 5.34}}, "run_times": ["r²SCAN+rVV10 relaxation, perturbation theory with a field and Allen–Feldman sums in our DFT code (104 atoms): 698 s on 16 vCPUs (AMD EPYC)."]}